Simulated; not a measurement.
{"formula": "RbPbVO5", "space_group": "C2/c", "property": "electric field gradients and quadrupole couplings", "method": {"name": "r²SCAN", "program": "dft", "known_error": "In our tests on 74 crystals, 83 quadrupole couplings of various elements lay typically 10% from the measured ones, and within 25% four times in five, though small ones can be far off."}, "notes": ["The gradients are for atoms at rest. Vzz is the tensor's principal value of largest size. A coupling is the size of eQVzz/h, for the isotope's tabulated quadrupole moment Q (Stone, IAEA, INDC(NDS)-0833, 2021). A site's number counts its element's sites in the structure's order.", "Spin–orbit coupling is left out, which can move the gradients at and beside Pb. In our tests it moved some heavy elements' by next to nothing, and Bi's in Bi₂Se₃ by over half.", "We haven't compared a gradient at Pb with measurement, so the known error doesn't cover it.", "The remaining notes are on the crystal's structure and ground state.", "The gap in r²SCAN is typically 20 to 30% too narrow, by our tests."], "structure": {"cell": {"a": 7.368, "b": 10.002, "c": 7.58, "beta": 114.72}, "sites": [["Rb", "4e", 0, 0.3434, 0.25], ["Pb", "4a", 0, 0, 0], ["V", "4e", 0, 0.6926, 0.25], ["O", "4e", 0, 0.0772, 0.25], ["O", "8f", 0.0901, 0.2056, 0.6217], ["O", "8f", 0.1857, 0.4098, 0.9031]], "relaxed_in": "r²SCAN", "starting_structure": "a calculated one from the Alexandria database"}, "values": {"sites": {"Rb": {"Vzz_1e21_V_per_m2": 5.73, "asymmetry": 0.75, "isotope": "87Rb", "quadrupole_coupling_size_MHz": 18.5, "highest_NQR_line_MHz": 10.1}, "Pb": {"Vzz_1e21_V_per_m2": -40.9, "asymmetry": 0.57}, "V": {"Vzz_1e21_V_per_m2": -2.19, "asymmetry": 0.78, "Vzz_axis": "along b", "isotope": "51V", "quadrupole_coupling_size_MHz": 2.75, "highest_NQR_line_MHz": 0.551}, "O1": {"Vzz_1e21_V_per_m2": 14.9, "asymmetry": 0.76, "isotope": "17O", "quadrupole_coupling_size_MHz": 9.24, "highest_NQR_line_MHz": 2.54}, "O2": {"Vzz_1e21_V_per_m2": 6.37, "asymmetry": 0.3, "isotope": "17O", "quadrupole_coupling_size_MHz": 3.94, "highest_NQR_line_MHz": 1.16}, "O3": {"Vzz_1e21_V_per_m2": 6.11, "asymmetry": 0.26, "isotope": "17O", "quadrupole_coupling_size_MHz": 3.78, "highest_NQR_line_MHz": 1.12}}}, "ground_state": {"method": "r²SCAN", "program": "dft", "energy_above_hull_meV_per_atom": 41, "magnetic_order": "none"}, "notes_on_the_results": {"notes": ["By Löwdin's projections, V's d orbitals hold 3.27 electrons, and dxy + dx²−y² − (dxz + dyz)/2 − dz² is −0.03, with z along the axis of Vzz. These counts move charge from anions to cations, so they compare only between sites with like neighbours, and to about 0.03 electron. A positive imbalance makes Vzz more positive, but uneven p orbitals, which aren't counted, often outweigh it."]}, "run_times": {"this_property": ["r²SCAN single point with electric field gradients (16 atoms, 180 k-points): 11 s on 16 vCPUs (Intel Xeon).", "r²SCAN single point (16 atoms, 180 k-points): 24 s on 16 vCPUs (Intel Xeon).", "Together these used 9.3 vCPU-minutes."]}}